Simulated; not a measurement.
{"formula": "MgZn4Al", "space_group": "F-43m", "property": "Bader charges", "method": {"name": "r²SCAN, with Bader's analysis of the density", "program": "our DFT code", "known_error": "In our tests on over 100 crystals, our DFT code's and VASP's mean charges of an element differed by 0.01 e in the median, and by about 0.3 e at most, in perchlorates, where our DFT code's match a calculation with all the electrons."}, "notes": ["A Bader charge is not an oxidation state: in a salt it's usually smaller, and in an alloy it also counts how the atoms share the space.", "Our own script averages the atoms' charges, and gives any maximum of the density on a bond between two like atoms of a non-metal or metalloid to those atoms.", "Electrons between the atoms, as in an electride, count as an atom's unless the density has a maximum there."], "values": {"mean_charges_e": {"Mg": 1.58, "Zn": -0.45, "Al": 0.23}, "mean_basin_volumes_Å3": {"Mg": 6.3, "Zn": 17.4, "Al": 18.4}}, "structure": {"cell": {"a": 7.22}, "sites": [["Mg", "4a", 0, 0, 0], ["Zn", "16e", 0.6252, 0.6252, 0.6252], ["Al", "4c", 0.25, 0.25, 0.25]], "relaxed_in": "r²SCAN", "starting_structure": "a calculated one from the Alexandria database"}, "ground_state": {"method": "r²SCAN", "program": "our DFT code", "energy_above_hull_meV_per_atom": 84, "magnetic_order": "none"}, "run_times": {"this_property": ["Our DFT code, r²SCAN single point with Bader charges (6 atoms, 1,024 k-points): 10 s on 4 vCPUs (Intel Xeon)."]}}